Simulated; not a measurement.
{"formula": "ZnInGaO4", "space_group": "R3m", "property": "point defect", "of": {"defect": "Sb on In's site"}, "method": {"name": "r²SCAN supercell at one k-point, searched from several starting structures in PBEsol, corrected for its size, and set against HSE06's band edges, with the energies of the states that are stable or nearly so from a larger supercell of 175 atoms", "program": "VASP 6.6.1, with our DFT code for the band edges and the permittivity, and pydefect 0.10.1 for the correction", "known_error": "This sort of defect wasn't checked systematically, but donors' levels deeper than 0.1 eV were 0.4 eV from measured ones on average, and anion vacancies' 0.6 eV; formation energies were 0.5 eV off for Schottky and Frenkel pairs, nearly all in halides, and a like calculation of neutral oxygen vacancies was 0.8 eV off; those tests had no larger supercell."}, "notes": ["Charges from +2 to 0 were calculated, in a supercell of 63 atoms whose images lie 9.9 Å apart. There, at one mean-value k-point, away from Γ, VASP relaxed 13 defect structures with PBEsol, and then, with r²SCAN, the best at each charge that the defect held. A relaxation stops, often at its first step in the second functional, once it is predicted to gain under 4 meV more in the first or 8 meV in the second, and that gain is counted. One that runs out of steps may have up to 50 meV left. The size correction (after Kumagai and Oba) uses a static permittivity of 9.4 to 13.0 by axis.", "The remaining notes are on the crystal's structure and ground state.", "The gap of an oxide of Zn, Cd, In or tetravalent Sn in r²SCAN is often half the real one."], "caution": "Some of these results are doubtful; see the notes after them.", "structure": {"cell": {"a": 3.311, "c": 25.764}, "sites": [["Zn", "3a", 0, 0, 0], ["In", "3a", 0, 0, 0.2157], ["Ga", "3a", 0, 0, 0.4316], ["O", "3a", 0, 0, 0.0977], ["O", "3a", 0, 0, 0.3553], ["O", "3a", 0, 0, 0.5074], ["O", "3a", 0, 0, 0.9235]], "relaxed_in": "r²SCAN", "starting_structure": "a calculated one from the Materials Project"}, "values": {"host_band_gap_eV": 3.01, "stable_charges": [2, 1], "further_charges_may_be_stable": true, "transition_levels": [{"charges": "+2/+1", "above_valence_band_eV": null, "below_conduction_band_eV": null}], "formation_energy_with_fermi_level_at_valence_band_top_eV": {"+2": -4.6, "+1": null}, "formation_energy_with_fermi_level_in_mid_gap_eV": -1.59, "growth_for_these_energies": {"favours_the_defect": "most", "chemical_potentials_from_elements_at_0_K_eV": {"Sb": -0.29, "In": -1.37}, "in_equilibrium_with": ["the phases into which the crystal would decompose, in its place", "solid In₂O₃ from the Materials Project", "solid ZnO from the Materials Project", "solid ZnSb₂O₄ from the Materials Project"]}}, "ground_state": {"method": "r²SCAN", "program": "our DFT code", "energy_above_hull_meV_per_atom": 22, "magnetic_order": "none"}, "notes_on_the_results": {"notes": ["Aligned by the mean electrostatic potential, HSE06's valence-band top lies 0.96 eV below r²SCAN's, and its conduction-band bottom 0.29 eV above r²SCAN's, whose gap is 1.76 eV with the supercell's settings. Unless it is said below, a deep level stays put while those edges move, so its depth changes by that edge's shift.", "With r²SCAN, VASP also relaxed the states that are stable or nearly so in a larger supercell, of 175 atoms whose images lie 12.8 Å apart, and corrected them likewise. That changed their energies by −0.03 eV at +2 and −0.03 eV at 0. The results include those changes, while the structures and any other state's energy are the first cell's. Counting from the valence-band top, the first cell alone gave (+2/+1) not settled; (+1/0) not settled.", "The level (+2/+1) isn't settled: at a charge of +1, the search for a trapped electron found only one that has at most a quarter of its orbital on any one atom, and whose depth this method can't give. Such a carrier can still be a small polaron that one atom shares with its neighbours. By r²SCAN or r²SCAN+rVV10, with the self-interaction taken out, most that we examined had over two thirds of their orbital on seven atoms. Whatever that state's energy, the charges +2 and 0 cross 2.90 eV above the valence-band top and 0.10 eV below the conduction-band bottom.", "At a charge of +2, it has 6 O at 2.02 Å, where In had 6 O at 2.19 Å. At a charge of 0, it has 6 O at 2.21 to 2.27 Å, where In had 6 O at 2.19 Å.", "These energies put the crystal 22 meV per atom above its competing phases of other formulas, which is within the functional's error, so it is taken as level with them, which narrows the chemical potentials' range or fixes them.", "No run was made at a negative charge, since the search stops where PBEsol shows no level of the defect's own for more electrons, so such a state isn't ruled out.", "These further numbers aren't settled. A state at a charge of +1 isn't counted, since a carrier might trap itself more deeply. If it is counted, then by r²SCAN's own states, at +2, +1 and 0, (+2/+1) lies 0.22 eV inside the conduction band. A carrier in a wide orbital is counted from its band edge there, and moves with it from r²SCAN to HSE06. The energy of an electron in a wide orbital depends on the cell. At its one k-point, the perfect crystal's lowest empty level lies 0.97 eV above the conduction-band bottom. At a charge of +1 the search for a trapped electron found one that is bound by 0.35 eV, but only 25% of it lies on its leading atom. The distortion that traps the electron costs 0.95 eV, so that its light would peak at 1.71 eV.", "Whether a charge more negative than +1 is stable isn't known, since that turns on an energy that this method can't give.", "These numbers aren't settled, and are only for information. With the Fermi level at the valence-band top, the formation energy came out at −1.70 eV or less at a charge of +1 and 1.21 eV at 0. A bound isn't a run's energy, but that of the next charge with a weakly bound carrier added.", "O₂ is taken as no richer than at 1000 K and 1 bar, and all else is at 0 K. With the Fermi level less than 2.30 eV above the valence-band top its energy is below zero, so it would form until it had pushed the Fermi level back.", "Only the nearest neighbours are listed, so longer bonds may be left out. HSE06 often makes so wide a gap too narrow, by a few tenths of an eV or, in the widest, by over 2 eV, so levels may lie further from one edge or both than is given, and one just inside the true gap may be missed. The edges' error also passes into the formation energies of charged states, and of those with a shallow or localised carrier.", "This defect has settled charges or levels only in r²SCAN, so no other functional confirms them.", "Across a series of dopants on In's site in this crystal, r²SCAN, HSE06 and DD-RSH-CAM only partly agree on the trend of the levels that all three give as values. Among 10 dopants, 23 pairs of those levels have the same charges and lie at least 5% of the gap apart in some functional, and all three put 18 of these pairs in the same order. That leaves out any level that one of them doesn't settle, on which they may agree less. On whether a dopant can turn positive, negative, both or neither anywhere in the gap, they agree for 10 of the 11 whose stable charges all three give."]}, "run_times": {"this_property": ["Our DFT code, r²SCAN single point (7 atoms, 121 k-points): 4 s on 4 vCPUs (AMD EPYC).", "Our DFT code, HSE06 single point with band energies (7 atoms, 121 k-points, bands at 3 k-points): 31 s on 16 vCPUs (AMD EPYC).", "Our DFT code, r²SCAN single point with band energies (7 atoms, 432 k-points, bands at 4 k-points): 5 s on 4 vCPUs (AMD EPYC).", "Our DFT code, r²SCAN DFPT Γ-point phonons, permittivity and Born charges with their ground state (7 atoms, 256 k-points, further k-points of its own for the field's response): 15 s on 16 vCPUs (AMD EPYC).", "pydefect, finite-size charge corrections, 12 runs: 2 to 3 s each on 4 vCPUs (Intel Xeon), summing to 25 s.", "Its runs, timed or not, include those on the perfect crystal, and any on an element, but not those behind its hull of competing phases."]}}